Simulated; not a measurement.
{"formula": "LaRuIrGe2", "space_group": "I-4m2", "property": "Mössbauer parameters", "of": {"nucleus": "99Ru"}, "method": {"name": "r²SCAN", "program": "dft", "known_error": "In our tests its isomer shifts missed 11 measured ones by 0.06 mm/s on average, of a range of 1.9."}, "notes": ["The parameters are for atoms at rest. Velocities are for the γ ray of 89.4 keV. The coupling is eQVzz, for the excited level's tabulated quadrupole moment Q of +231 mb (Stone, IAEA, INDC(NDS)-0833, 2021).", "The isomer shift is against Ru metal, from the density at the nucleus by a straight line that is fitted to the measured shifts of 11 sites. Four of those are complex ions, which we calculated in salts of our own choice. We haven't compared this nucleus's calculated couplings with measured ones.", "Spin–orbit coupling is left out, which can move the gradients at and beside Ir. In our tests it moved some heavy elements' by next to nothing, and Bi's in Bi₂Se₃ by over half."], "structure": {"cell": {"a": 4.257, "c": 10.348}, "sites": [["La", "2a", 0, 0, 0], ["Ru", "2c", 0, 0.5, 0.25], ["Ir", "2d", 0, 0.5, 0.75], ["Ge", "4e", 0, 0, 0.3682]], "relaxed_in": "r²SCAN", "starting_structure": "a calculated one from the Materials Project"}, "values": {"sites": {"Ru": {"isomer_shift_mm_per_s": -0.51, "quadrupole_coupling_mm_per_s": -0.07, "Vzz_1e21_V_per_m2": -0.93, "asymmetry": 0, "Vzz_axis": "along c"}}}, "ground_state": {"method": "r²SCAN", "program": "dft", "energy_above_hull_meV_per_atom": 0, "magnetic_order": "none"}, "notes_on_the_results": {"notes": ["By Löwdin's projections, Ru's d orbitals hold 7.49 electrons, and dxy + dx²−y² − (dxz + dyz)/2 − dz² is −0.21, with z along the axis of Vzz. These counts move charge from anions to cations, so they compare only between sites with like neighbours, and to about 0.03 electron. A positive imbalance makes Vzz more positive, but uneven p orbitals, which aren't counted, often outweigh it."]}, "run_times": {"this_property": ["r²SCAN single point with electric field gradients, 2 runs (5 atoms): 24 s (1,944 k-points) and 47 s (4,608 k-points) on 4 vCPUs (AMD EPYC).", "r²SCAN single point (5 atoms, 972 k-points): 19 s on 4 vCPUs (AMD EPYC).", "Together these used 6.0 vCPU-minutes."]}}